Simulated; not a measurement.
{"fragment": "Ru(Me-amd)(CO)2", "formula": "RuC6H9N2O2", "covered_by": "B*, 40 in the cell, or 23.6 a nm²", "abbreviations": {"Me-amd": "N,N'-dimethylacetamidinate, C4H9N2"}, "face": "Ru(10-15)", "about": "Part of a network of reactions for the thermal atomic layer deposition of Ru on itself. The slab was cut from the crystal at rev-vdW-DF2's lattice (a = 2.711, c = 4.276 Å), and is 7.2 Å thick, with its lowest 50% of atoms held. It has narrow (0001) terraces, between steps of both close-packed sorts. In rev-vdW-DF2's tests of this slab with Cl, CO and an adatom, a finer k-mesh than the energies' moved an energy of adsorption by up to 0.01 eV (0.6%), a wider cell (where the site was the same) by 0.01 eV (0.6%), and more held layers by 0.13 eV (7.0%), where the percentages are of those energies' mean size.", "method": "Plane-wave PAW DFT in our DFT code. rev-vdW-DF2 made the structures and vibrations, from starts that learned potentials proposed, and r²SCAN+rVV10, optB88-vdW and RPBE are single points on those structures. optB88-vdW is close kin to rev-vdW-DF2, so their agreement shows little. RPBE has no dispersion, so it binds large fragments too weakly, to the slab and to each other. A star marks what is adsorbed. Energies are electronic, with no zero-point energy unless they say so. PET-MAD ran with D3 dispersion. The slab is Ru100, with its lowest 50 atoms held, in a cell of 1.69 nm² by 27.5 Å, with a dipole correction. Its k-mesh is 2×2 shifted for structures and 2×2 shifted for energies, which are extrapolated from a Gaussian smearing of 0.2 eV. Each energy had a search for lower electronic states. rev-vdW-DF2's also tested for a magnet, and the other methods have spin only where it found one. In a bond or a structure the slab's atoms are marked (s) and the layer's (l), and z is from the slab's highest atom under the layer alone. Atoms count as bonded within 1.22 times the sum of their covalent radii plus 0.1 Å, and hollows of different stacking aren't told apart. Wavenumbers are with the slab held still, so by the reduced mass the stretch of a bond to one of its atoms is too low, by up to about half where that atom is much the lighter. The layer is held still too, so the stretch of a heavy atom's bond to one of its light atoms can be several times too low. The layer serves as the surface. Its atoms stay near their places in the lowest arrangement found in which all touch the slab, and none of the slab's moves by over about 1.8 Å. Each energy is taken against that layer alone. Whatever the equation names is added to the whole layer. Whether such a layer would form, or last at a process's temperature, isn't tested here.", "the_layer_alone_in_rev-vdW-DF2": {"copies_by_their_bonds": {"B to 2 Ru": 11, "B to 3 Ru": 11, "B to 4 Ru": 8, "B to 5 Ru": 6, "B to 6 Ru": 3, "B to 1 Ru": 1}, "contacts_of_bonding_length_between_copies": {"B–B": 59}, "copies_under_a_slab_atom": 5, "it_rebuilds_the_face": "It moves atoms of the slab by up to about 1.5 Å."}, "known_errors": ["Against 9 binding energies of H, O and small molecules on Ru, Rh and Ir, derived from measurements, the mean absolute error was 0.33 eV (29% of the mean size) in rev-vdW-DF2, 0.49 (43%) in r²SCAN+rVV10, 0.33 (29%) in optB88-vdW and 0.29 (25%) in RPBE. In rev-vdW-DF2, all of them were too strong. RPBE's error is mostly that of NH₃ and two alkanes, which it binds too weakly or not at all. In rev-vdW-DF2, 7 differences between them of over 0.2 eV (0.61 on average) were 25% off, and 100% had the right sign. So rev-vdW-DF2 missed our pass mark (0.2 eV and 25%, with differences under 50% off and 85% right in sign). Trends between faces are barely tested. No measured case had a halogen, a precursor or a large ligand, or was on Mo or a compound.", "In all 26 whole reactions that were checked against tabulated enthalpies (of metal halides, carbonyls and RuO₄), all four methods put the way from the gaseous precursor to the film too far uphill, by a mean 1.6 to 1.9 eV a molecule (47% to 57% of the mean size). Their spread doesn't show this error, and how it's shared among the steps is unknown.", "That check is of clean faces. Among spectators only two values were checked, water's binding among O on Ru and CO's barrier to burning among O on Rh (with 0.44 of a layer, against the measured 0.5), and the mean absolute error was 0.18 eV (20% of the mean size) in rev-vdW-DF2, 0.33 (37%) in r²SCAN+rVV10, 0.18 (21%) in optB88-vdW and 0.27 (30%) in RPBE. These are too few for a pass.", "A lower arrangement may exist. A fragment that is no step's reactant has seldom had such a start.", "Of 161 random states and tops on covered faces, a search twice as long from another seed found one lower by over 0.1 eV for 29 (18%), by 1.12 eV at most, and only a higher one for 25. It found one for 1 of the 2 that had none.", "In 14 random cases with no spin in the narrower cells, VASP's r²SCAN+rVV10 gave the saddles' heights over their two ends within 0.008 eV of this program's on average (1.0% of their mean size), and 0.04 eV at worst."], "search": "The learned potential PET-MAD relaxed 112 starts, and then 96 changes to the lowest. Another learned potential relaxed the lowest again, with more starts. DFT relaxed 4 of the proposed structures.", "reaction": "Ru(solid) + 6 CH4(g) + 2 NH3(g) + 2 H2O(g) → Ru(Me-amd)(CO)2* + 12.5 H2(g)", "its_energy_eV": {"covered": {"rev-vdW-DF2": 4.16, "r²SCAN+rVV10": 5.12, "optB88-vdW": 3.85, "RPBE": 7.32, "range": "3.47 eV, 68% of their mean size (1.27 eV without RPBE)", "signs": "agree"}, "clean": {"rev-vdW-DF2": 4.01, "r²SCAN+rVV10": 4.62, "optB88-vdW": 3.76, "RPBE": 7.26}}, "rise_from_the_clean_face_eV": {"rev-vdW-DF2": 0.15, "r²SCAN+rVV10": 0.5, "optB88-vdW": 0.09, "RPBE": 0.06, "range": "0.44 eV, 220% of their mean size (0.41 eV without RPBE)", "signs": "agree"}, "in_rev-vdW-DF2": {"bonded": "Ru to 3 B and 3 Ru; N to 1 B (×2); C to 1 B; C to 1 Ru", "bonded_on_the_clean_face": "Ru to 5 Ru; N to 1 Ru (×2); C to 1 Ru (×2)", "bonds_to_the_slab_Å": {"Ru1–B(l)": [2.22, 2.23, 2.48], "Ru1–Ru(s)": [2.74, 2.81, 3.14], "N6–B(l)": [1.48], "C7–B(l)": [1.61], "N12–B(l)": [1.52], "C19–Ru(s)": [2.03]}, "own_bonds_Å": {"Ru1–N6": 2.11, "C2–N6": 1.46, "N6–C7": 1.52, "C7–C8": 1.51, "Ru1–N12": 2.18, "C7–N12": 1.52, "N12–C13": 1.47, "Ru1–C17": 1.87, "C17–O18": 1.16, "Ru1–C19": 2.09, "C19–O20": 1.18}, "bader_charge_e": -1.53, "bader_charges_e": {"Ru1": 0.65, "C2": 0.33, "N6": -1.3, "C7": 0.01, "C8": 0.03, "N12": -1.29, "C13": 0.33, "C17": 0.92, "O18": -1.11, "C19": 0.76, "O20": -1.11}, "work_function_eV": {"the_layer_alone": 5.21, "with_it": 4.51}, "structure_Å": "Ru1 0.00 0.00 1.60; C2 1.06 2.66 2.96; H3 1.85 3.43 2.91; H4 0.11 3.13 2.67; H5 0.98 2.28 3.99; N6 1.34 1.58 2.01; C7 2.59 0.72 2.10; C8 3.54 1.08 3.22; H9 3.08 1.01 4.22; H10 3.92 2.10 3.07; H11 4.41 0.41 3.18; N12 2.00 -0.68 2.15; C13 2.30 -1.55 3.30; H14 2.00 -1.07 4.24; H15 1.72 -2.48 3.18; H16 3.37 -1.80 3.33; C17 -1.18 0.34 3.02; O18 -1.93 0.57 3.87; C19 -0.61 -2.00 1.71; O20 -1.01 -2.71 2.57; Ru(s) 1.76 0.00 -0.99; Ru(s) -2.03 -0.14 -0.23; Ru(s) 0.03 -2.15 -0.20; B(l) 1.04 1.68 0.56; B(l) -0.75 1.55 0.21; B(l) 1.96 -1.25 0.75; B(l) 3.14 0.87 0.59"}, "notes": ["Ru(Me-amd)(CO)2* is bound differently on the clean face (Ru to 5 Ru; N to 1 Ru (×2); C to 1 Ru (×2)), so the two faces' values are of unlike states."], "run_times": ["a search for a fragment's layers with the learned potential PET-MAD (140 atoms): 4,195 s on 16 vCPUs (Intel Xeon).", "anneals by molecular dynamics, and relaxations with a learned potential, and not DFT (140 atoms): 106 s on one shared H100.", "relaxations with a learned potential, and not DFT, 2 runs (140 to 160 atoms): 2 to 31 s each on one shared H100.", "rev-vdW-DF2 relaxation of a slab in our DFT code, 9 runs (140 to 160 atoms): 233 to 1,099 s each on 16 vCPUs (AMD EPYC, Intel Xeon).", "rev-vdW-DF2 single point on a slab in our DFT code, with a search for lower electronic states, 4 runs (140 to 160 atoms): 142 to 1,783 s each on 16 vCPUs (AMD EPYC, Intel Xeon).", "a search for a fragment's poses with the learned potential PET-MAD (160 atoms): 1,847 s on 16 vCPUs (AMD EPYC).", "r²SCAN+rVV10 single point on a slab in our DFT code, with a search for lower electronic states, 2 runs (140 to 160 atoms): 422 to 735 s each on 16 vCPUs (AMD EPYC, Intel Xeon).", "optB88-vdW single point on a slab in our DFT code, with a search for lower electronic states, 2 runs (140 to 160 atoms): 152 to 161 s each on 16 vCPUs (Intel Xeon).", "RPBE single point on a slab in our DFT code, with a search for lower electronic states, 2 runs (140 to 160 atoms): 134 to 170 s each on 16 vCPUs (Intel Xeon).", "rev-vdW-DF2 force constants of an adsorbate by finite differences in our DFT code, 4 runs (160 atoms): 2,219 to 2,796 s each on 16 vCPUs (Intel Xeon)."]}